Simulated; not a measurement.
{"material": "NiAl(110) on Sc-ended ScB₂(0001) (aluminium diboride structure)", "family": "metal films on borides", "design": {"metal": "NiAl(110)", "substrate": "ScB2(0001):Sc"}, "interface": "NiAl(110) on Sc-ended ScB₂(0001) (aluminium diboride structure)", "metal_structure": "caesium chloride", "model": "A clean film on a clean face, at 0 K. It is strained to a common cell with at least six of its atoms to a layer, and never to a smaller one or a multiple of that, even where the two lattices match, so it usually meets the face at many different sites. The work of adhesion is the work to part them, or twice the metal's surface energy if that is less. The contact angle follows from it by the Young–Dupré equation.", "method": "r²SCAN+rVV10 with PAW at 450 eV, in the DFT code. The learned potential PET-MAD searched for the face's reconstruction and the film's placing, and DFT relaxed the lowest that it found, with the ceramic's lower half held and the film's outer layers rigid. There is no dipole correction. Each material's crystal and surface energy, and an insulator's band edges, were calculated once beforehand, and aren't among this design's timed runs.", "check_against_measurements": {"summary": "The work of adhesion was compared with published wetting, mostly read at second hand (Samsonov 1973, Passerone 2006 and 2007, and others). Nearly all is of liquid drops, whose works were divided by 0.78, the median ratio of the liquids' measured tensions to the calculated surface energies. On 18 pairs, changes were 1.21 J/m² off, against 1.36 for predicting none. All 18 were calculated to wet fully, though 13 were measured at over 90°, perhaps on oxidised faces. Each value is then twice the metal's surface energy, whatever the substrate. With one disputed pair, Cu on TiB₂, the method is no better than predicting no change. The height is unchecked. Those pairs are all on TiB₂, ZrB₂ and HfB₂, so the other borides are unchecked, as are films of Sb, Bi and compounds.", "properties": {"work of adhesion": {"bar": "missed, with an error in a change of 1.21 J/m² where at most 0.45 was allowed, and 55% of signs right where 80% were needed", "least_change_taken_as_resolved": "1.3 J/m²"}}}, "warnings": ["This face's ending names its highest atoms, or an ionic crystal's highest cation, which needn't make up its whole outer plane.", "The film is perfectly ordered, and none of its elements is let gather at a face. Its contact angle is only formal."], "work_of_adhesion_J_per_m2": 3.31, "work_to_part_J_per_m2": 3.31, "work_to_part_before_sides_relax_J_per_m2": 3.51, "work_to_part_by_PET_MAD_J_per_m2": 3.04, "given_back_as_sides_relax_J_per_m2": {"film": 0.17, "ceramic": 0.02}, "contact_angle_degrees": 49, "metal_surface_energy_J_per_m2": 2.0, "ceramic_surface_energy_mean_of_both_faces_J_per_m2": 3.67, "first_layer_above_highest_ceramic_atom_angstrom": 2.43, "first_layer_to_nearest_ceramic_atom": {"Al–B": {"least_angstrom": 4.18, "mean_angstrom": 4.22, "film_atoms": 6, "film_atoms_near_the_least": 6, "near_means_within_angstrom": 0.35}, "Al–Sc": {"least_angstrom": 2.89, "mean_angstrom": 2.92, "film_atoms": 6, "film_atoms_near_the_least": 6, "near_means_within_angstrom": 0.35}, "Ni–B": {"least_angstrom": 4.15, "mean_angstrom": 4.3, "film_atoms": 6, "film_atoms_near_the_least": 6, "near_means_within_angstrom": 0.35}, "Ni–Sc": {"least_angstrom": 2.53, "mean_angstrom": 2.6, "film_atoms": 6, "film_atoms_near_the_least": 6, "near_means_within_angstrom": 0.35}}, "in_the_top_angstrom_of_a_cell_of_the_bare_face": "1 Sc", "area_angstrom2": 68.3, "film_principal_strains": [0.0359, -0.0484], "angle_as_laid_between_film_shortest_in_plane_bond_and_face_shortest_repeat_degrees": 27.0, "k_mesh": [5, 2, 1], "crystals": ["ScB₂ is indexed in P6/mmm, with a = 3.139 Å, c = 3.518 Å, as DFT relaxed it. It started from the Crystallography Open Database's entry 1510831, which PET-MAD relaxed first.", "NiAl is indexed in Pm-3m, with a = 2.857 Å, as DFT relaxed it. It started from the Crystallography Open Database's entry 9008802, which PET-MAD relaxed first."], "structure_relaxed_by_PET_MAD": {"cell_angstrom": [[0.0, 5.438, 0.0], [-12.558, 0.0, 0.0], [0.0, 0.0, 28.317]], "elements": ["B", "B", "B", "B", "B", "B", "B", "B", "B", "B", "B", "B", "B", "B", "B", "B", "Sc", "Sc", "Sc", "Sc", "Sc", "Sc", "Sc", "Sc", "B", "B", "B", "B", "B", "B", "B", "B", "B", "B", "B", "B", "B", "B", "B", "B", "Sc", "Sc", "Sc", "Sc", "Sc", "Sc", "Sc", "Sc", "B", "B", "B", "B", "B", "B", "B", "B", "B", "B", "B", "B", "B", "B", "B", "B", "Sc", "Sc", "Sc", "Sc", "Sc", "Sc", "Sc", "Sc", "Al", "Al", "Al", "Al", "Al", "Al", "Ni", "Ni", "Ni", "Ni", "Ni", "Ni", "Al", "Al", "Al", "Al", "Al", "Al", "Ni", "Ni", "Ni", "Ni", "Ni", "Ni", "Al", "Al", "Al", "Al", "Al", "Al", "Ni", "Ni", "Ni", "Ni", "Ni", "Ni", "Al", "Al", "Al", "Al", "Al", "Al", "Ni", "Ni", "Ni", "Ni", "Ni", "Ni"], "positions_angstrom": [[-9.422, 1.812, 5.5], [-10.992, 4.531, 5.5], [-6.283, 1.812, 5.5], [-7.852, 4.531, 5.5], [-3.143, 1.812, 5.5], [-4.713, 4.531, 5.5], [-0.004, 1.812, 5.5], [-1.574, 4.531, 5.5], [-7.849, 0.903, 5.5], [-9.419, 3.622, 5.5], [-4.71, 0.903, 5.5], [-6.279, 3.622, 5.5], [-1.57, 0.903, 5.5], [-3.14, 3.622, 5.5], [-10.988, 0.903, 5.5], [-0.0, 3.622, 5.5], [-9.42, 5.436, 7.097], [-10.99, 2.717, 7.097], [-6.28, 5.436, 7.097], [-7.85, 2.717, 7.097], [-3.141, 5.436, 7.097], [-4.711, 2.717, 7.097], [-0.002, 5.436, 7.097], [-1.571, 2.717, 7.097], [-9.418, 1.812, 8.917], [-10.988, 4.531, 8.917], [-6.279, 1.812, 8.917], [-7.849, 4.531, 8.917], [-3.139, 1.812, 8.917], [-4.709, 4.531, 8.917], [0.0, 1.812, 8.917], [-1.57, 4.531, 8.917], [-7.849, 0.906, 8.917], [-9.418, 3.625, 8.917], [-4.709, 0.906, 8.917], [-6.279, 3.625, 8.917], [-1.57, 0.906, 8.917], [-3.139, 3.625, 8.917], [-10.988, 0.906, 8.917], [-0.0, 3.625, 8.917], [-9.419, 0.003, 10.673], [-10.988, 2.721, 10.673], [-6.28, 0.003, 10.67], [-7.85, 2.721, 10.674], [-3.14, 0.003, 10.672], [-4.71, 2.721, 10.672], [0.0, 0.003, 10.674], [-1.57, 2.721, 10.671], [-9.416, 1.815, 12.465], [-10.991, 4.534, 12.466], [-6.28, 1.817, 12.459], [-7.851, 4.527, 12.46], [-3.144, 1.813, 12.462], [-4.706, 4.531, 12.46], [-12.557, 1.809, 12.46], [-1.57, 4.535, 12.46], [-7.85, 0.91, 12.459], [-9.415, 3.622, 12.465], [-4.705, 0.906, 12.46], [-6.278, 3.62, 12.459], [-1.569, 0.901, 12.46], [-3.142, 3.625, 12.461], [-10.99, 0.903, 12.466], [0.002, 3.629, 12.459], [-9.398, 0.002, 14.167], [-11.004, 2.721, 14.164], [-6.285, 0.001, 14.135], [-7.838, 2.72, 14.229], [-3.143, 0.002, 14.193], [-4.707, 2.72, 14.196], [-0.008, 0.001, 14.229], [-1.559, 2.72, 14.139], [-18.608, 6.834, 16.662], [-14.394, 6.765, 16.665], [-22.783, 6.797, 16.671], [-18.609, 9.482, 16.662], [-14.395, 9.551, 16.665], [-22.78, 9.518, 16.671], [-20.762, 8.156, 16.78], [-16.397, 8.157, 16.644], [-12.35, 8.158, 16.559], [-20.648, 5.439, 16.564], [-16.604, 5.439, 16.636], [-12.25, 5.437, 16.788], [-20.687, 6.779, 18.735], [-16.504, 6.796, 18.714], [-12.32, 6.814, 18.737], [-20.688, 9.532, 18.736], [-16.504, 9.516, 18.714], [-12.32, 9.497, 18.737], [-18.597, 8.156, 18.75], [-14.412, 8.155, 18.735], [-22.781, 8.156, 18.748], [-18.597, 5.437, 18.732], [-14.412, 5.437, 18.751], [-22.785, 5.436, 18.75], [-18.595, 6.795, 20.796], [-14.41, 6.795, 20.796], [-22.781, 6.795, 20.796], [-18.595, 9.514, 20.796], [-14.41, 9.514, 20.796], [-22.781, 9.514, 20.796], [-20.688, 8.155, 20.796], [-16.502, 8.155, 20.796], [-12.317, 8.155, 20.796], [-20.688, 5.436, 20.796], [-16.502, 5.436, 20.796], [-12.317, 5.436, 20.796], [-20.688, 6.795, 22.817], [-16.502, 6.795, 22.817], [-12.317, 6.795, 22.817], [-20.688, 9.514, 22.817], [-16.502, 9.514, 22.817], [-12.317, 9.514, 22.817], [-18.595, 8.155, 22.817], [-14.41, 8.155, 22.817], [-22.781, 8.155, 22.817], [-18.595, 5.436, 22.817], [-14.41, 5.436, 22.817], [-22.781, 5.436, 22.817]]}, "structure_relaxed_by_DFT": {"cell_angstrom": [[0.0, 5.438, 0.0], [-12.558, 0.0, 0.0], [0.0, 0.0, 28.317]], "elements": ["B", "B", "B", "B", "B", "B", "B", "B", "B", "B", "B", "B", "B", "B", "B", "B", "Sc", "Sc", "Sc", "Sc", "Sc", "Sc", "Sc", "Sc", "B", "B", "B", "B", "B", "B", "B", "B", "B", "B", "B", "B", "B", "B", "B", "B", "Sc", "Sc", "Sc", "Sc", "Sc", "Sc", "Sc", "Sc", "B", "B", "B", "B", "B", "B", "B", "B", "B", "B", "B", "B", "B", "B", "B", "B", "Sc", "Sc", "Sc", "Sc", "Sc", "Sc", "Sc", "Sc", "Al", "Al", "Al", "Al", "Al", "Al", "Ni", "Ni", "Ni", "Ni", "Ni", "Ni", "Al", "Al", "Al", "Al", "Al", "Al", "Ni", "Ni", "Ni", "Ni", "Ni", "Ni", "Al", "Al", "Al", "Al", "Al", "Al", "Ni", "Ni", "Ni", "Ni", "Ni", "Ni", "Al", "Al", "Al", "Al", "Al", "Al", "Ni", "Ni", "Ni", "Ni", "Ni", "Ni"], "positions_angstrom": [[-9.422, 1.812, 5.5], [-10.992, 4.531, 5.5], [-6.283, 1.812, 5.5], [-7.852, 4.531, 5.5], [-3.143, 1.812, 5.5], [-4.713, 4.531, 5.5], [-0.004, 1.812, 5.5], [-1.574, 4.531, 5.5], [-7.849, 0.903, 5.5], [-9.419, 3.622, 5.5], [-4.71, 0.903, 5.5], [-6.279, 3.622, 5.5], [-1.57, 0.903, 5.5], [-3.14, 3.622, 5.5], [-10.988, 0.903, 5.5], [-0.0, 3.622, 5.5], [-9.42, 5.436, 7.097], [-10.99, 2.717, 7.097], [-6.28, 5.436, 7.097], [-7.85, 2.717, 7.097], [-3.141, 5.436, 7.097], [-4.711, 2.717, 7.097], [-0.002, 5.436, 7.097], [-1.571, 2.717, 7.097], [-9.418, 1.812, 8.917], [-10.988, 4.531, 8.917], [-6.279, 1.812, 8.917], [-7.849, 4.531, 8.917], [-3.139, 1.812, 8.917], [-4.709, 4.531, 8.917], [0.0, 1.812, 8.917], [-1.57, 4.531, 8.917], [-7.849, 0.906, 8.917], [-9.418, 3.625, 8.917], [-4.709, 0.906, 8.917], [-6.279, 3.625, 8.917], [-1.57, 0.906, 8.917], [-3.139, 3.625, 8.917], [-10.988, 0.906, 8.917], [0.0, 3.625, 8.917], [-9.418, -0.001, 10.653], [-10.989, 2.718, 10.653], [-6.28, -0.001, 10.646], [-7.851, 2.718, 10.65], [-3.141, -0.001, 10.649], [-4.708, 2.718, 10.648], [0.001, -0.001, 10.65], [-1.569, 2.718, 10.647], [-9.417, 1.814, 12.452], [-10.99, 4.533, 12.452], [-6.278, 1.814, 12.447], [-7.85, 4.526, 12.436], [-3.143, 1.811, 12.434], [-4.707, 4.529, 12.433], [-12.557, 1.807, 12.437], [-1.572, 4.533, 12.449], [-7.85, 0.909, 12.436], [-9.418, 3.621, 12.452], [-4.707, 0.906, 12.433], [-6.278, 3.621, 12.448], [-1.573, 0.902, 12.449], [-3.144, 3.625, 12.434], [-10.991, 0.902, 12.453], [-0.0, 3.628, 12.437], [-9.391, -0.001, 14.123], [-11.015, 2.718, 14.12], [-6.284, -0.001, 14.081], [-7.839, 2.718, 14.159], [-3.158, -0.002, 14.141], [-4.695, 2.717, 14.142], [-0.011, -0.002, 14.161], [-1.565, 2.717, 14.084], [-18.609, 6.834, 16.605], [-14.4, 6.76, 16.608], [-22.785, 6.794, 16.634], [-18.609, 9.478, 16.605], [-14.399, 9.551, 16.608], [-22.785, 9.517, 16.634], [-20.767, 8.156, 16.661], [-16.394, 8.156, 16.553], [-12.36, 8.156, 16.479], [-20.643, 5.437, 16.482], [-16.612, 5.437, 16.546], [-12.252, 5.437, 16.67], [-20.689, 6.784, 18.637], [-16.505, 6.796, 18.621], [-12.321, 6.81, 18.64], [-20.689, 9.528, 18.637], [-16.505, 9.516, 18.621], [-12.321, 9.502, 18.639], [-18.598, 8.156, 18.668], [-14.41, 8.156, 18.666], [-22.786, 8.156, 18.683], [-18.599, 5.437, 18.665], [-14.412, 5.437, 18.67], [-22.782, 5.437, 18.684], [-18.595, 6.797, 20.71], [-14.409, 6.797, 20.71], [-22.781, 6.797, 20.71], [-18.595, 9.516, 20.71], [-14.409, 9.516, 20.71], [-22.781, 9.516, 20.71], [-20.688, 8.156, 20.71], [-16.502, 8.156, 20.71], [-12.316, 8.156, 20.71], [-20.688, 5.437, 20.71], [-16.502, 5.437, 20.71], [-12.316, 5.437, 20.71], [-20.688, 6.797, 22.731], [-16.502, 6.797, 22.731], [-12.316, 6.797, 22.731], [-20.688, 9.516, 22.731], [-16.502, 9.516, 22.731], [-12.316, 9.516, 22.731], [-18.595, 8.156, 22.731], [-14.409, 8.156, 22.731], [-22.781, 8.156, 22.731], [-18.595, 5.437, 22.731], [-14.409, 5.437, 22.731], [-22.781, 5.437, 22.731]]}, "run_times": ["search of a film's placings with PET-MAD (120 atoms): 48 s on 16 vCPUs (AMD EPYC).", "r²SCAN+rVV10 relaxation of a slab, 5 runs (48 to 120 atoms): 39 to 125 s each on 16 vCPUs (AMD EPYC, Intel Xeon)."]}